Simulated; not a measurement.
{"material": "amorphous Y₀.₈Pr₀.₂O₁.₅ on monolayer MoS₂", "family": "amorphous insulators on monolayer channels", "design": {"channel": "MoS2", "host": "Y", "guest": "Pr", "share": 0.2, "nitrogen": 0}, "what": "one cell of amorphous Y₀.₈Pr₀.₂O₁.₅", "formula": "Pr8Y32O60", "method": "Quenched from the melt with the learned potential PET-MAD, which also gave the vibrations, and relaxed with its cell in r²SCAN (our DFT code). The gap with vibrations is from one snapshot, so its difference from the gap at rest is noisy. A gap is at Γ. It passes over one filled level for every 20 anions, and up to as many empty ones that are spread over fewer than ten atoms. The optical permittivity is from r²SCAN in VASP.", "check_against_measurements": {"summary": "This method failed its check, against 20 barriers for holes by photoemission on MoS₂ and WS₂ of one or more layers. A change of insulator was 1.31 eV off (root mean square), where 0.5 was allowed and predicting no change gives 1.28. The values were 1.0 eV off, and the worst, one each of TiO₂ and ZnO, 2.5 eV. Three changes of channel on silica were 0.95 eV off, against 0.57. Six conduction edges by internal photoemission were from 0.4 eV too low to 1.4 eV too high. These figures are from before hydrogen was tethered to the anions in the melt. The channel's gap, which the barrier for electrons subtracts, is unchecked, as are the density, the permittivity and the bonds.", "properties": {}}, "known_limit": "Where our DFT code holds a lanthanide's 4f shell in the core, it uses pslibrary's PAW files with an added f projector. That projector was set by agreement with VASP, so a repeat in VASP isn't wholly independent.", "caveats": ["The learned potential treated Pr as La. DFT has Pr with its 4f shell in the core, so the edges leave out any 4f levels.", "By our own rule, a cell is partly crystallised if its cations' strongest Bragg peak is over half a perfect crystal's. Glassy ones have 0.15 to 0.4 of it, and some lie between.", "The hybrid's gaps of these glasses can miss those of real films by about 2 eV either way. Silica's is 9.9 eV against a measured 8.9 (Afanas'ev and Stesmans, 2000)."], "quench_ps": 13.8, "partly_crystallised": false, "density_g_cm3": 5.177, "optical_permittivity_zz": 3.834, "gap_ev": {"r2scan": 3.802, "hse06": 4.783, "dielectric_dependent_pbe0": 5.611, "dielectric_dependent_pbe0_with_vibrations": 5.418}, "cations": {"Pr": {"anions_around": 6.375, "median_bond_angstrom": 2.466}, "Y": {"anions_around": 5.906, "median_bond_angstrom": 2.271}}, "largest_force_left_ev_angstrom": 0.025, "structure_from_learned_potential": {"lattice_angstrom": [[11.691, 0.0, 0.0], [0.0, 11.691, 0.0], [0.0, 0.0, 11.691]], "sites_fractional": [["Pr", 0.6699, 0.3078, 0.6431], ["O", 0.2131, 0.2244, 0.2394], ["O", 0.2533, 0.8115, 0.5553], ["Y", 0.768, 0.0527, 0.687], ["Y", 0.9265, 0.5931, 0.0644], ["Y", 0.3974, 0.7068, 0.8881], ["Y", 0.312, 0.2408, 0.6338], ["Y", 0.3124, 0.9456, 0.6726], ["O", 0.8331, 0.2365, 0.9985], ["O", 0.0451, 0.7648, 0.4348], ["O", 0.4231, 0.8889, 0.8239], ["Y", 0.948, 0.0874, 0.9879], ["O", 0.1217, 0.2243, 0.6034], ["Y", 0.591, 0.7981, 0.7094], ["O", 0.2828, 0.3642, 0.7728], ["Y", 0.0316, 0.0963, 0.7034], ["Y", 0.47, 0.0464, 0.8972], ["O", 0.816, 0.4554, 0.5753], ["Pr", 0.1403, 0.6566, 0.6172], ["Y", 0.6445, 0.5556, 0.9049], ["O", 0.1336, 0.9394, 0.7341], ["O", 0.5413, 0.4552, 0.579], ["Y", 0.912, 0.3398, 0.8547], ["O", 0.0108, 0.1102, 0.1597], ["Y", 0.192, 0.0518, 0.149], ["Pr", 0.5065, 0.614, 0.2022], ["O", 0.2472, 0.6316, 0.7881], ["O", 0.9235, 0.0283, 0.5656], ["Y", 0.7158, 0.3852, 0.2048], ["Pr", 0.7175, 0.8449, 0.0086], ["Pr", 0.0389, 0.3305, 0.1789], ["O", 0.7007, 0.1353, 0.525], ["Y", 0.6629, 0.2358, 0.9453], ["O", 0.5668, 0.2808, 0.0971], ["Pr", 0.6031, 0.1002, 0.204], ["Y", 0.8995, 0.8437, 0.5356], ["O", 0.0897, 0.6674, 0.9894], ["Y", 0.3718, 0.2908, 0.1534], ["O", 0.7536, 0.2072, 0.2673], ["O", 0.1091, 0.0151, 0.3462], ["Y", 0.8527, 0.1252, 0.4062], ["O", 0.1186, 0.5236, 0.2339], ["O", 0.483, 0.901, 0.5784], ["O", 0.809, 0.6955, 0.4381], ["O", 0.3567, 0.1205, 0.0404], ["Y", 0.4002, 0.5086, 0.6974], ["Y", 0.9739, 0.9046, 0.2213], ["O", 0.0678, 0.515, 0.4822], ["O", 0.9918, 0.2615, 0.4012], ["O", 0.2949, 0.6956, 0.3304], ["O", 0.3912, 0.448, 0.2647], ["O", 0.6269, 0.0321, 0.009], ["Y", 0.4756, 0.354, 0.4175], ["O", 0.9664, 0.7426, 0.69], ["O", 0.7182, 0.3875, 0.8378], ["Y", 0.505, 0.0661, 0.4836], ["Y", 0.6836, 0.8228, 0.3464], ["O", 0.4663, 0.5326, 0.8709], ["O", 0.2314, 0.3388, 0.031], ["O", 0.3357, 0.1137, 0.7775], ["O", 0.5913, 0.7442, 0.8977], ["O", 0.1675, 0.8676, 0.1889], ["O", 0.0067, 0.4705, 0.7446], ["O", 0.8826, 0.4741, 0.2204], ["O", 0.2879, 0.3342, 0.4632], ["O", 0.3073, 0.5691, 0.5393], ["Y", 0.4104, 0.7244, 0.5007], ["O", 0.6294, 0.4513, 0.3491], ["Y", 0.9585, 0.6051, 0.3498], ["Pr", 0.0393, 0.8456, 0.8747], ["O", 0.9017, 0.9997, 0.8193], ["Y", 0.239, 0.4991, 0.3788], ["O", 0.4896, 0.2352, 0.5702], ["Y", 0.8606, 0.5976, 0.7284], ["O", 0.6543, 0.7768, 0.1728], ["O", 0.3583, 0.6726, 0.0688], ["O", 0.6866, 0.6339, 0.6884], ["Y", 0.1685, 0.1763, 0.4176], ["O", 0.9066, 0.9062, 0.0442], ["O", 0.45, 0.6875, 0.6798], ["Y", 0.6775, 0.5655, 0.5004], ["O", 0.7377, 0.8822, 0.63], ["O", 0.8731, 0.2355, 0.6902], ["O", 0.568, 0.9653, 0.3416], ["O", 0.8259, 0.644, 0.9127], ["Y", 0.2272, 0.1957, 0.9084], ["O", 0.84, 0.9386, 0.3497], ["O", 0.307, 0.0713, 0.523], ["Pr", 0.1703, 0.4865, 0.9012], ["O", 0.5619, 0.6862, 0.3975], ["O", 0.4686, 0.1959, 0.3152], ["Y", 0.1921, 0.6863, 0.153], ["O", 0.9666, 0.7173, 0.2016], ["O", 0.6507, 0.5264, 0.089], ["O", 0.6181, 0.137, 0.79], ["Y", 0.1941, 0.8576, 0.3869], ["O", 0.9966, 0.4323, 0.0009], ["O", 0.1332, 0.0262, 0.9732], ["Y", 0.9867, 0.3643, 0.5689], ["O", 0.0462, 0.2109, 0.8643]]}, "structure_after_r2scan": {"lattice_angstrom": [[11.728, -0.103, 0.116], [-0.103, 11.605, 0.037], [0.116, 0.037, 11.626]], "sites_fractional": [["Pr", 0.6686, 0.3069, 0.6443], ["O", 0.2148, 0.2263, 0.2397], ["O", 0.2524, 0.8085, 0.5563], ["Y", 0.7692, 0.0537, 0.6825], ["Y", 0.9223, 0.5949, 0.0649], ["Y", 0.396, 0.7046, 0.8909], ["Y", 0.3099, 0.2386, 0.6325], ["Y", 0.3097, 0.9431, 0.6748], ["O", 0.8277, 0.231, 0.9952], ["O", 0.0473, 0.7652, 0.4314], ["O", 0.4189, 0.8875, 0.826], ["Y", 0.9474, 0.0858, 0.9904], ["O", 0.1201, 0.2241, 0.6034], ["Y", 0.5917, 0.7998, 0.7084], ["O", 0.2812, 0.3588, 0.7762], ["Y", 0.0306, 0.0927, 0.7056], ["Y", 0.4662, 0.0465, 0.8961], ["O", 0.8159, 0.4544, 0.5741], ["Pr", 0.1401, 0.6534, 0.619], ["Y", 0.6448, 0.5602, 0.9034], ["O", 0.1303, 0.937, 0.7341], ["O", 0.5426, 0.4534, 0.5811], ["Y", 0.9088, 0.3369, 0.8549], ["O", 0.01, 0.115, 0.1604], ["Y", 0.1907, 0.0537, 0.1482], ["Pr", 0.5119, 0.6169, 0.2061], ["O", 0.25, 0.628, 0.7876], ["O", 0.9255, 0.0317, 0.5631], ["Y", 0.7169, 0.3868, 0.2031], ["Pr", 0.7156, 0.8489, 0.0099], ["Pr", 0.0423, 0.3327, 0.179], ["O", 0.7038, 0.1413, 0.5238], ["Y", 0.6601, 0.2358, 0.9433], ["O", 0.5659, 0.2842, 0.096], ["Pr", 0.5992, 0.1037, 0.2018], ["Y", 0.9034, 0.8445, 0.5333], ["O", 0.0916, 0.6659, 0.989], ["Y", 0.3705, 0.2963, 0.1517], ["O", 0.7523, 0.2062, 0.2635], ["O", 0.1108, 0.0136, 0.3424], ["Y", 0.8535, 0.1258, 0.3994], ["O", 0.122, 0.5201, 0.2375], ["O", 0.4807, 0.9017, 0.5792], ["O", 0.812, 0.6951, 0.4389], ["O", 0.355, 0.1257, 0.0387], ["Y", 0.4, 0.5064, 0.6999], ["Y", 0.9784, 0.8979, 0.2233], ["O", 0.0699, 0.5152, 0.4857], ["O", 0.9936, 0.2635, 0.3978], ["O", 0.297, 0.6957, 0.3313], ["O", 0.3947, 0.4509, 0.2652], ["O", 0.6218, 0.0313, 0.0082], ["Y", 0.4762, 0.3547, 0.4175], ["O", 0.9671, 0.7414, 0.6893], ["O", 0.7196, 0.391, 0.8363], ["Y", 0.5052, 0.0673, 0.4843], ["Y", 0.6855, 0.8262, 0.353], ["O", 0.4682, 0.5312, 0.8722], ["O", 0.2232, 0.3414, 0.0328], ["O", 0.3343, 0.1119, 0.7777], ["O", 0.5913, 0.7471, 0.8964], ["O", 0.1721, 0.8663, 0.1882], ["O", 0.0092, 0.4718, 0.7441], ["O", 0.8839, 0.4728, 0.2226], ["O", 0.2894, 0.3326, 0.4627], ["O", 0.3096, 0.5659, 0.5421], ["Y", 0.4103, 0.7246, 0.5023], ["O", 0.6302, 0.4543, 0.3474], ["Y", 0.9599, 0.6003, 0.3526], ["Pr", 0.0281, 0.8385, 0.8747], ["O", 0.8951, 0.9957, 0.8203], ["Y", 0.2416, 0.4993, 0.3807], ["O", 0.4881, 0.2344, 0.5714], ["Y", 0.8593, 0.5953, 0.7267], ["O", 0.6553, 0.7811, 0.1785], ["O", 0.3649, 0.6731, 0.0739], ["O", 0.6885, 0.6357, 0.69], ["Y", 0.1675, 0.1756, 0.4174], ["O", 0.9072, 0.9013, 0.0465], ["O", 0.454, 0.686, 0.6796], ["Y", 0.6781, 0.5657, 0.5014], ["O", 0.7343, 0.8846, 0.6148], ["O", 0.872, 0.2345, 0.6919], ["O", 0.574, 0.9691, 0.3434], ["O", 0.8298, 0.6549, 0.9105], ["Y", 0.2259, 0.1979, 0.9077], ["O", 0.8456, 0.9374, 0.3508], ["O", 0.3042, 0.0685, 0.5222], ["Pr", 0.1597, 0.4829, 0.8966], ["O", 0.5629, 0.6859, 0.3996], ["O", 0.466, 0.1964, 0.3148], ["Y", 0.1954, 0.6842, 0.1535], ["O", 0.9723, 0.7123, 0.2029], ["O", 0.6579, 0.5318, 0.0884], ["O", 0.6171, 0.1391, 0.7863], ["Y", 0.1988, 0.8589, 0.3869], ["O", 0.9877, 0.4324, 0.0009], ["O", 0.1297, 0.0258, 0.9734], ["Y", 0.9855, 0.3609, 0.5689], ["O", 0.0452, 0.2119, 0.8641]]}, "run_times": ["r²SCAN and HSE06 on the channel in our DFT code, 2 runs (3 to 12 atoms): 8 to 30 s each on 16 vCPUs (AMD EPYC, Intel Xeon).", "melt, quench and vibrations of the glass with PET-MAD, 6 runs (100 atoms): 2,038 to 2,684 s each on 4 vCPUs (AMD EPYC).", "r²SCAN relaxation of the glass in our DFT code, 6 runs (100 atoms): 202 to 702 s each on 16 vCPUs (AMD EPYC).", "levels of the glass in our DFT code, once with HSE06 and twice with dielectric-dependent PBE0, 6 runs (100 atoms): 234 to 413 s each on 16 vCPUs (AMD EPYC, Intel Xeon).", "melt and quench of the film with PET-MAD, 16 runs (122 atoms): 1,255 to 2,001 s each on 4 vCPUs (AMD EPYC).", "relaxation of the sheet on the film with PET-MAD and D3, 16 runs (158 atoms): 314 to 650 s each on 4 vCPUs (AMD EPYC, Intel Xeon).", "r²SCAN+rVV10 relaxation of the stack in our DFT code, 15 runs (158 atoms): 95 to 262 s each on 16 vCPUs (AMD EPYC, Intel Xeon).", "r²SCAN+rVV10 relaxation of the stack in our DFT code, with no result as it stopped with an error, 2 runs: 25 to 27 s each on 16 vCPUs (AMD EPYC)."]}